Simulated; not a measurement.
{"formula": "K2AuP", "space_group": "Cmcm", "property": "point defect", "of": {"defect": "interstitial K"}, "method": {"name": "HSE06 supercell at one k-point, with the atoms held where r²SCAN+rVV10 left them after a search in PBEsol, and corrected for its size", "program": "VASP 6.6.1, with our DFT code for the band gap and the permittivities, and pydefect 0.10.1 for the correction"}, "notes": ["Charges from +1 to −1 were calculated, in a supercell of 48 atoms whose images lie 9.7 Å apart. There, at one mean-value k-point, away from Γ, VASP relaxed six defect structures with PBEsol, and then, with r²SCAN+rVV10, the best at each charge that the defect held. A relaxation stops, often at its first step in the second functional, once it is predicted to gain under 4 meV more in the first or 8 meV in the second, and that gain is counted. One that runs out of steps may have up to 50 meV left. The size correction (after Kumagai and Oba) uses a static permittivity of 7.5 to 15.5 by axis.", "Only its likeliest places were calculated, so a lower one may have been missed. Only the nearest neighbours are listed, so longer bonds may be left out.", "A shallow level's depth isn't the hybrid's own, since the model takes its mass and permittivity from the study in r²SCAN.", "The remaining notes are on the crystal's structure and ground state.", "The gap in r²SCAN+rVV10 is typically 20 to 30% too narrow, by our tests."], "caution": "Some of these results are doubtful; see the notes after them.", "values": {"host_band_gap_eV": 1.49, "stable_charges": [1, 0], "transition_levels": [{"charges": "+1/0", "above_valence_band_eV": 1.46, "below_conduction_band_eV": 0.04, "kind": "shallow donor"}]}, "structure": {"cell": {"a": 9.68, "b": 7.396, "c": 6.086}, "sites": [["K", "8g", 0.1716, 0.3541, 0.25], ["Au", "4a", 0, 0, 0], ["P", "4c", 0, 0.7485, 0.25]], "relaxed_in": "r²SCAN+rVV10", "starting_structure": "a measured one from the Crystallography Open Database"}, "ground_state": {"method": "r²SCAN+rVV10", "program": "our DFT code", "energy_above_hull_meV_per_atom": 0, "magnetic_order": "none"}, "notes_on_the_results": {"notes": ["VASP then ran HSE06 on two of the defect's structures and on the perfect cell, with the atoms held. Those are the states that were stable in r²SCAN or might become so, and the hybrid hasn't tested any other charge. The valence-band top is the perfect cell's highest level, moved by r²SCAN's step from its k-point to the true top, and the gap of 1.5 eV is HSE06's by our DFT code. These values leave out spin–orbit coupling, which narrows the ground state's gap by 0.10 eV.", "As the Fermi level rises through the gap, the defect's charge goes from +1 to 0. (+1/0) is shallow: no deeper state of its electron was found, and a hydrogen-like model with a calculated band mass of 0.3 free-electron masses binds it by roughly 0.035 eV. No negative state was found to be stable in the gap.", "Counting from the valence-band top, the study from r²SCAN+rVV10's energies, in the same gap, has (+1/0) shallow, about 0.035 eV from the conduction-band bottom by a hydrogen-like model.", "At a charge of +1, it has 4 K at 2.80 to 3.36 Å, 1 Au at 3.00 Å and 2 P at 3.18 to 3.21 Å, and 2 K atoms have moved 0.9 Å away from it.", "In HSE06 some of the charge is in a band at a charge of 0, so that state is left out.", "These further numbers aren't settled. A state at a charge of 0 isn't counted, since some of the charge is in a band. If it is counted, then by HSE06's own states, at +1 and 0, (+1/0) lies 0.33 eV inside the conduction band. The energy of so spread an electron depends on the cell. At its one k-point, the perfect crystal's lowest empty level lies 0.62 eV above the conduction-band bottom, and the electron gains up to 0.10 eV by exchange with itself."], "on_the_method": {"known_error": "This sort of defect wasn't checked systematically, but donors' levels deeper than 0.1 eV were 0.3 eV from measured ones on average, and anion vacancies' 0.5 eV."}}, "run_times": {"this_property": ["Our DFT code, r²SCAN single point, 2 runs (8 atoms): 8 s (48 k-points) and 9 s (180 k-points) on 4 vCPUs (AMD EPYC).", "Our DFT code, r²SCAN single point with band energies, 2 runs (8 atoms, 48 k-points): 8 s (bands at 8 k-points) and 9 s (bands at 70 k-points) on 4 vCPUs (AMD EPYC).", "Our DFT code, HSE06 single point with band energies (8 atoms, 105 k-points, bands at 1 k-point): 71 s on 16 vCPUs (AMD EPYC).", "Our DFT code, r²SCAN single point with band energies (8 atoms, 105 k-points, bands at 4 k-points): 8 s on 4 vCPUs (AMD EPYC).", "Our DFT code, r²SCAN DFPT Γ-point phonons, permittivity and Born charges with their ground state (8 atoms, 5×5×5 k-mesh, further k-points of its own for the field's response): 44 s on 16 vCPUs (AMD EPYC).", "pydefect, finite-size charge corrections, 7 runs: 2 to 3 s each on 4 vCPUs, summing to 17 s.", "Its runs, timed or not, include those on the perfect crystal, and the semilocal search for the defect's structures."]}}